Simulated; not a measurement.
{"material": "amorphous Ti₀.₈Sc₀.₂O₁.₉ on InAs", "family": "amorphous insulators on silicon, germanium and other cubic channels", "design": {"channel": "InAs", "host": "Ti", "guest": "Sc", "share": 0.2, "nitrogen": 0}, "what": "one periodic stack of amorphous Ti₀.₈Sc₀.₂O₁.₉ and InAs(001), with two interfaces", "formula": "In48Sc10Ti40As40O107", "method": "A stack is periodic, with two abrupt interfaces on InAs(001), and has no native oxide, interlayer, hydrogen or fixed charge. Both of the channel's faces end in In. The insulator has just enough extra anions to take the electrons of the faces' cut bonds. The insulator was melted and quenched between the faces by the learned potential PET-MAD, with every mass set to 25 u, under restraints that keep the channel whole, its back bonds free of anions, the anions apart and the film unpolarised. Then r²SCAN relaxed it for up to about eight steps at one k-point, with the channel's inner planes held, and lined up the two sides by the potentials at their atoms. The insulator's edges are medians over 6 cells of the glass alone, which PET-MAD quenched and r²SCAN relaxed. They are from PBE0 with 1/ε∞ of exact exchange, in one snapshot of PET-MAD's zero-point and 300 K vibrations. The channel's edges are HSE06's at r²SCAN's lattice, with the valence edge raised as spin–orbit coupling raises r²SCAN's. The code is our DFT code, but for the channel's lattice and spin–orbit shift and the glass's ε∞, which are VASP's.", "check_against_measurements": {"summary": "This method failed its check, against internal photoemission from one group on 12 channels and photoemission from seven groups on silicon. Between channels, a change in the insulator's conduction edge over the channel's valence edge was 0.68 eV off (root mean square), where 0.5 was allowed and predicting no change gives 0.70. A change of insulator was 0.69 eV off for electrons, against 0.64, and 0.87 for holes, against 0.92. Without silica, both were about twice as far off as predicting no change. Against internal photoemission, the conduction edges of insulators other than silica lay 0.5 eV too low on silicon, on average, and 0.5 eV too high on germanium. Barriers for holes were 0.7 eV too high on average, and Al₂O₃'s and HfO₂'s on silicon 0.9 to 2.3 eV too high. Nine of the alloy channels weren't compared, SiGe among them. The channel's gap, which the barrier for electrons subtracts, is unchecked, as are the density, the permittivity and the bonds.", "properties": {}}, "caveats": ["The potential feels no long-range field, and it sets where the ions near the interface end up, and so the interface's dipole. Melting eight pairs again in r²SCAN moved their mean barriers by up to 0.7 eV, and the standard errors leave that out.", "A stack has a gap if r²SCAN gives it over 0.3 eV at its one k-point. The others are averaged in, and the mean is unsound if they are the majority.", "By our own rule, a cell is partly crystallised if its cations' strongest Bragg peak is over half a perfect crystal's. Glassy ones have 0.15 to 0.4 of it, and some lie between.", "The hybrid's gaps of these glasses can miss those of real films by about 2 eV either way. Silica's is 9.9 eV against a measured 8.9 (Afanas'ev and Stesmans, 2000)."], "this_stack": {"electron_barrier_ev": 2.091, "hole_barrier_ev": 2.443, "r2scan_gap_at_one_k_point_ev": 1.14}, "mean_of_all_stacks": {"electron_barrier_ev": 2.13, "hole_barrier_ev": 2.405, "percent_with_a_gap": 100.0}, "partly_crystallised": false, "strongest_bragg_peak_of_the_cations": 0.222, "mean_atom_of_the_channel_faces": {"bonds_to_insulator_anions": 2.562, "bonds_to_insulator_cations": 0.375, "bonds_along_the_face": 0.0, "share_with_under_four_bonds": 0.062}, "largest_force_left_ev_angstrom": 0.209, "quench_ps": 13.8, "structure_from_learned_potential": {"lattice_angstrom": [[12.219, 0.0, 0.0], [0.0, 12.219, 0.0], [0.0, 0.0, 31.825]], "sites_fractional": [["In", 0.9919, 0.9771, 0.4702], ["In", 0.2772, 0.2601, 0.4604], ["In", 0.0211, 0.5277, 0.4823], ["In", 0.2627, 0.7598, 0.4917], ["In", 0.5058, 0.9719, 0.4903], ["In", 0.734, 0.2291, 0.4907], ["In", 0.4924, 0.4955, 0.4844], ["In", 0.7786, 0.7205, 0.4865], ["As", 0.1254, 0.3834, 0.43], ["As", 0.3989, 0.1069, 0.4291], ["As", 0.14, 0.8667, 0.4296], ["As", 0.3749, 0.6302, 0.4373], ["As", 0.6237, 0.3665, 0.4388], ["As", 0.8658, 0.1241, 0.4357], ["As", 0.6417, 0.8631, 0.4391], ["As", 0.8828, 0.6143, 0.4271], ["In", 0.9977, 0.2502, 0.3852], ["In", 0.253, 0.0006, 0.3829], ["In", 0.0039, 0.7514, 0.3831], ["In", 0.2542, 0.5075, 0.384], ["In", 0.5059, 0.2511, 0.3838], ["In", 0.7448, 0.9966, 0.3856], ["In", 0.5045, 0.7527, 0.3875], ["In", 0.7446, 0.4922, 0.3851], ["As", 0.125, 0.125, 0.3359], ["As", 0.375, 0.375, 0.3359], ["As", 0.125, 0.625, 0.3359], ["As", 0.375, 0.875, 0.3359], ["As", 0.625, 0.125, 0.3359], ["As", 0.875, 0.375, 0.3359], ["As", 0.625, 0.625, 0.3359], ["As", 0.875, 0.875, 0.3359], ["In", 0.0, 0.0, 0.288], ["In", 0.25, 0.25, 0.288], ["In", 0.0, 0.5, 0.288], ["In", 0.25, 0.75, 0.288], ["In", 0.5, 0.0, 0.288], ["In", 0.75, 0.25, 0.288], ["In", 0.5, 0.5, 0.288], ["In", 0.75, 0.75, 0.288], ["As", 0.125, 0.375, 0.24], ["As", 0.375, 0.125, 0.24], ["As", 0.125, 0.875, 0.24], ["As", 0.375, 0.625, 0.24], ["As", 0.625, 0.375, 0.24], ["As", 0.875, 0.125, 0.24], ["As", 0.625, 0.875, 0.24], ["As", 0.875, 0.625, 0.24], ["In", 0.0, 0.25, 0.192], ["In", 0.25, 0.0, 0.192], ["In", 0.0, 0.75, 0.192], ["In", 0.25, 0.5, 0.192], ["In", 0.5, 0.25, 0.192], ["In", 0.75, 0.0, 0.192], ["In", 0.5, 0.75, 0.192], ["In", 0.75, 0.5, 0.192], ["As", 0.125, 0.125, 0.144], ["As", 0.375, 0.375, 0.144], ["As", 0.125, 0.625, 0.144], ["As", 0.375, 0.875, 0.144], ["As", 0.625, 0.125, 0.144], ["As", 0.875, 0.375, 0.144], ["As", 0.625, 0.625, 0.144], ["As", 0.875, 0.875, 0.144], ["In", 0.0026, 0.003, 0.0957], ["In", 0.2471, 0.2468, 0.0951], ["In", 0.9999, 0.4973, 0.0936], ["In", 0.2568, 0.7434, 0.0966], ["In", 0.5009, 0.0002, 0.0959], ["In", 0.7504, 0.2527, 0.0956], ["In", 0.4975, 0.5033, 0.0977], ["In", 0.7527, 0.746, 0.0951], ["As", 0.1358, 0.3771, 0.0433], ["As", 0.3557, 0.1019, 0.0474], ["As", 0.1364, 0.8779, 0.0517], ["As", 0.3915, 0.6349, 0.0472], ["As", 0.6132, 0.3729, 0.0497], ["As", 0.8885, 0.1448, 0.0457], ["As", 0.6237, 0.8731, 0.0467], ["As", 0.8572, 0.6098, 0.0437], ["In", 0.9949, 0.2837, 0.9915], ["In", 0.2639, 0.9599, 0.9863], ["In", 0.0281, 0.7163, 0.0173], ["In", 0.2828, 0.496, 0.9995], ["In", 0.4651, 0.2505, 0.0099], ["In", 0.7808, 0.9839, 0.0131], ["In", 0.4875, 0.7771, 0.9885], ["In", 0.6691, 0.5313, 0.9956], ["O", 0.3706, 0.3636, 0.5045], ["O", 0.6315, 0.6757, 0.7741], ["O", 0.0012, 0.6733, 0.6819], ["O", 0.5924, 0.6583, 0.9699], ["O", 0.3547, 0.5907, 0.6341], ["Sc", 0.0399, 0.5098, 0.6699], ["O", 0.2762, 0.1669, 0.5174], ["O", 0.6008, 0.043, 0.8889], ["O", 0.6069, 0.1073, 0.5241], ["O", 0.0931, 0.451, 0.7718], ["O", 0.1094, 0.8555, 0.5553], ["O", 0.2031, 0.5108, 0.5707], ["O", 0.4102, 0.9522, 0.8712], ["Ti", 0.6728, 0.9381, 0.7113], ["O", 0.1792, 0.7363, 0.8904], ["O", 0.9142, 0.6207, 0.5259], ["Ti", 0.3899, 0.3203, 0.7439], ["O", 0.7738, 0.5402, 0.9006], ["O", 0.8973, 0.2219, 0.7395], ["O", 0.5296, 0.8868, 0.7348], ["O", 0.5285, 0.733, 0.6041], ["O", 0.3352, 0.9214, 0.5148], ["Ti", 0.0269, 0.3139, 0.7594], ["O", 0.4778, 0.9441, 0.9601], ["Ti", 0.5438, 0.7943, 0.7809], ["O", 0.4133, 0.0163, 0.7918], ["O", 0.0749, 0.7893, 0.9587], ["O", 0.8188, 0.2534, 0.8966], ["O", 0.9894, 0.5109, 0.6077], ["Ti", 0.4451, 0.0314, 0.7297], ["O", 0.7564, 0.0267, 0.6727], ["O", 0.9648, 0.9791, 0.7293], ["O", 0.3546, 0.0118, 0.6871], ["O", 0.5417, 0.1267, 0.6318], ["O", 0.5419, 0.573, 0.689], ["Ti", 0.5461, 0.4394, 0.5922], ["Sc", 0.8602, 0.6113, 0.5867], ["O", 0.4259, 0.1791, 0.5747], ["O", 0.3772, 0.1771, 0.733], ["O", 0.8182, 0.545, 0.8084], ["O", 0.9636, 0.3997, 0.7083], ["O", 0.8248, 0.3796, 0.6347], ["Ti", 0.3312, 0.5721, 0.5802], ["Ti", 0.076, 0.7627, 0.8487], ["Ti", 0.0444, 0.8678, 0.6092], ["O", 0.4137, 0.3787, 0.9684], ["O", 0.2101, 0.2917, 0.5832], ["Sc", 0.709, 0.1538, 0.8662], ["O", 0.1493, 0.6177, 0.9904], ["O", 0.225, 0.4608, 0.8511], ["O", 0.4231, 0.1536, 0.8648], ["O", 0.5179, 0.189, 0.9485], ["O", 0.3113, 0.7916, 0.9664], ["O", 0.3355, 0.4046, 0.6964], ["O", 0.1511, 0.6666, 0.8084], ["O", 0.8839, 0.1909, 0.655], ["O", 0.0041, 0.2684, 0.5935], ["O", 0.0229, 0.1031, 0.8827], ["O", 0.9354, 0.4267, 0.8835], ["Ti", 0.4579, 0.0482, 0.9225], ["Ti", 0.6071, 0.6691, 0.551], ["O", 0.3022, 0.5749, 0.7657], ["O", 0.8417, 0.6996, 0.7371], ["Ti", 0.0109, 0.7516, 0.5319], ["O", 0.7001, 0.8032, 0.684], ["O", 0.2769, 0.2054, 0.655], ["O", 0.096, 0.0471, 0.5136], ["O", 0.152, 0.8237, 0.6449], ["O", 0.1832, 0.5859, 0.6865], ["Ti", 0.8015, 0.3953, 0.9211], ["Sc", 0.9358, 0.0305, 0.6684], ["O", 0.1146, 0.6706, 0.5015], ["Ti", 0.8768, 0.5519, 0.8609], ["O", 0.2132, 0.067, 0.8622], ["O", 0.4278, 0.9408, 0.5987], ["O", 0.3036, 0.7381, 0.7152], ["O", 0.3191, 0.7156, 0.5558], ["O", 0.9195, 0.8388, 0.5002], ["O", 0.8708, 0.39, 0.9694], ["O", 0.5944, 0.8894, 0.8203], ["O", 0.1451, 0.3939, 0.6468], ["O", 0.528, 0.368, 0.7376], ["Ti", 0.2121, 0.1321, 0.7117], ["O", 0.6496, 0.5572, 0.5946], ["Ti", 0.4867, 0.2594, 0.8393], ["Ti", 0.291, 0.4139, 0.8976], ["Sc", 0.6285, 0.674, 0.6495], ["O", 0.1245, 0.7993, 0.7419], ["O", 0.7515, 0.9646, 0.7549], ["Sc", 0.8696, 0.0788, 0.7685], ["O", 0.0568, 0.2406, 0.9345], ["O", 0.5302, 0.8104, 0.5293], ["O", 0.7969, 0.6483, 0.6454], ["Ti", 0.969, 0.003, 0.8462], ["Ti", 0.1733, 0.1377, 0.9126], ["O", 0.7419, 0.7239, 0.5551], ["O", 0.6293, 0.609, 0.4989], ["O", 0.7345, 0.4858, 0.7219], ["O", 0.5712, 0.3873, 0.6437], ["Ti", 0.8607, 0.745, 0.6813], ["O", 0.0961, 0.1073, 0.6772], ["Ti", 0.0757, 0.9367, 0.7638], ["O", 0.884, 0.9295, 0.9681], ["O", 0.718, 0.1776, 0.6052], ["O", 0.832, 0.0635, 0.8353], ["O", 0.2737, 0.5412, 0.9336], ["Ti", 0.7564, 0.5991, 0.7606], ["O", 0.0041, 0.8858, 0.8863], ["O", 0.198, 0.0221, 0.7501], ["Ti", 0.2262, 0.0285, 0.5342], ["O", 0.0131, 0.0167, 0.6111], ["O", 0.6988, 0.2732, 0.6938], ["Ti", 0.2094, 0.6937, 0.9435], ["Ti", 0.5293, 0.0151, 0.8366], ["Ti", 0.6077, 0.4335, 0.6974], ["O", 0.585, 0.3265, 0.5588], ["O", 0.9246, 0.8659, 0.6564], ["Ti", 0.2684, 0.7371, 0.772], ["Sc", 0.1165, 0.1576, 0.6159], ["Ti", 0.5283, 0.3331, 0.9268], ["O", 0.2311, 0.0555, 0.5907], ["O", 0.578, 0.0737, 0.7086], ["Ti", 0.2823, 0.3525, 0.6429], ["O", 0.9617, 0.745, 0.5888], ["O", 0.2221, 0.8651, 0.8127], ["Sc", 0.9764, 0.2656, 0.8751], ["Sc", 0.3784, 0.0738, 0.6265], ["O", 0.4055, 0.7583, 0.7938], ["O", 0.0207, 0.0618, 0.7976], ["O", 0.5951, 0.1501, 0.8166], ["O", 0.8112, 0.2856, 0.5431], ["Ti", 0.583, 0.1799, 0.5742], ["O", 0.3107, 0.0796, 0.939], ["O", 0.0063, 0.8655, 0.8113], ["Ti", 0.0134, 0.9163, 0.942], ["O", 0.3853, 0.3965, 0.5974], ["O", 0.0347, 0.4122, 0.5284], ["O", 0.4343, 0.3824, 0.8826], ["Ti", 0.3, 0.9811, 0.8314], ["O", 0.9956, 0.286, 0.813], ["Ti", 0.8504, 0.308, 0.6881], ["Ti", 0.8516, 0.2704, 0.5975], ["Ti", 0.4322, 0.8167, 0.5721], ["O", 0.6516, 0.4031, 0.9467], ["Ti", 0.1456, 0.7321, 0.69], ["Ti", 0.0834, 0.4102, 0.5794], ["Ti", 0.3368, 0.2834, 0.5521], ["Sc", 0.3498, 0.5807, 0.6972], ["O", 0.2386, 0.2772, 0.9052], ["O", 0.1186, 0.0214, 0.9544], ["O", 0.6077, 0.287, 0.8775], ["O", 0.3894, 0.3238, 0.8003], ["O", 0.1566, 0.2474, 0.7416], ["O", 0.4721, 0.5453, 0.5508], ["Ti", 0.6698, 0.1477, 0.662], ["O", 0.9722, 0.6672, 0.8631], ["Ti", 0.193, 0.5231, 0.8001]]}, "structure_after_r2scan": {"lattice_angstrom": [[12.219, 0.0, 0.0], [0.0, 12.219, 0.0], [0.0, 0.0, 31.825]], "sites_fractional": [["In", 0.9828, 0.9779, 0.4695], ["In", 0.2721, 0.2635, 0.4605], ["In", 0.0076, 0.5375, 0.4833], ["In", 0.2485, 0.7654, 0.4922], ["In", 0.494, 0.9751, 0.4918], ["In", 0.7181, 0.2222, 0.4896], ["In", 0.4834, 0.4978, 0.4855], ["In", 0.7652, 0.7242, 0.4874], ["As", 0.1186, 0.3868, 0.4321], ["As", 0.3942, 0.1094, 0.4303], ["As", 0.1334, 0.8688, 0.4295], ["As", 0.3654, 0.6325, 0.4385], ["As", 0.6172, 0.3688, 0.4394], ["As", 0.859, 0.126, 0.435], ["As", 0.6321, 0.867, 0.4402], ["As", 0.8727, 0.62, 0.4274], ["In", 0.9979, 0.2509, 0.386], ["In", 0.2517, 0.0008, 0.3835], ["In", 0.001, 0.7492, 0.3832], ["In", 0.2507, 0.5048, 0.385], ["In", 0.5043, 0.2505, 0.3842], ["In", 0.7419, 0.994, 0.3859], ["In", 0.5005, 0.7503, 0.3886], ["In", 0.7423, 0.4902, 0.3855], ["As", 0.125, 0.125, 0.3359], ["As", 0.375, 0.375, 0.3359], ["As", 0.125, 0.625, 0.3359], ["As", 0.375, 0.875, 0.3359], ["As", 0.625, 0.125, 0.3359], ["As", 0.875, 0.375, 0.3359], ["As", 0.625, 0.625, 0.3359], ["As", 0.875, 0.875, 0.3359], ["In", 0.0, 0.0, 0.288], ["In", 0.25, 0.25, 0.288], ["In", 0.0, 0.5, 0.288], ["In", 0.25, 0.75, 0.288], ["In", 0.5, 0.0, 0.288], ["In", 0.75, 0.25, 0.288], ["In", 0.5, 0.5, 0.288], ["In", 0.75, 0.75, 0.288], ["As", 0.125, 0.375, 0.24], ["As", 0.375, 0.125, 0.24], ["As", 0.125, 0.875, 0.24], ["As", 0.375, 0.625, 0.24], ["As", 0.625, 0.375, 0.24], ["As", 0.875, 0.125, 0.24], ["As", 0.625, 0.875, 0.24], ["As", 0.875, 0.625, 0.24], ["In", 0.0, 0.25, 0.192], ["In", 0.25, 0.0, 0.192], ["In", 0.0, 0.75, 0.192], ["In", 0.25, 0.5, 0.192], ["In", 0.5, 0.25, 0.192], ["In", 0.75, 0.0, 0.192], ["In", 0.5, 0.75, 0.192], ["In", 0.75, 0.5, 0.192], ["As", 0.125, 0.125, 0.144], ["As", 0.375, 0.375, 0.144], ["As", 0.125, 0.625, 0.144], ["As", 0.375, 0.875, 0.144], ["As", 0.625, 0.125, 0.144], ["As", 0.875, 0.375, 0.144], ["As", 0.625, 0.625, 0.144], ["As", 0.875, 0.875, 0.144], ["In", 0.9986, 0.0067, 0.0964], ["In", 0.2489, 0.2463, 0.0945], ["In", 0.9968, 0.4978, 0.0906], ["In", 0.2581, 0.7427, 0.0968], ["In", 0.4977, 0.0034, 0.0952], ["In", 0.747, 0.2576, 0.0945], ["In", 0.5026, 0.5004, 0.0957], ["In", 0.7518, 0.7446, 0.0942], ["As", 0.1309, 0.3709, 0.04], ["As", 0.3566, 0.1072, 0.0455], ["As", 0.1368, 0.8826, 0.0545], ["As", 0.3942, 0.6382, 0.0469], ["As", 0.6329, 0.3908, 0.045], ["As", 0.8887, 0.1444, 0.0447], ["As", 0.6203, 0.8708, 0.0471], ["As", 0.859, 0.6182, 0.0381], ["In", 0.0053, 0.2583, 0.9849], ["In", 0.2424, 0.9563, 0.9866], ["In", 0.0198, 0.7448, 0.0114], ["In", 0.2669, 0.5107, 0.0026], ["In", 0.478, 0.2634, 0.0157], ["In", 0.7801, 0.981, 0.0153], ["In", 0.4897, 0.7797, 0.9863], ["In", 0.6949, 0.551, 0.979], ["O", 0.3628, 0.3659, 0.5052], ["O", 0.6061, 0.6832, 0.7761], ["O", 0.9794, 0.6682, 0.6848], ["O", 0.5895, 0.666, 0.9605], ["O", 0.3409, 0.5942, 0.6342], ["Sc", 0.0178, 0.5069, 0.6693], ["O", 0.2593, 0.1757, 0.5178], ["O", 0.5719, 0.0327, 0.8896], ["O", 0.5941, 0.1114, 0.5249], ["O", 0.0637, 0.4322, 0.7836], ["O", 0.0901, 0.8582, 0.5597], ["O", 0.1914, 0.5094, 0.5708], ["O", 0.3605, 0.9562, 0.8637], ["Ti", 0.6594, 0.9471, 0.7142], ["O", 0.1703, 0.7271, 0.8892], ["O", 0.897, 0.6272, 0.5276], ["Ti", 0.3731, 0.3241, 0.7453], ["O", 0.7831, 0.5281, 0.9145], ["O", 0.8945, 0.1996, 0.73], ["O", 0.5122, 0.893, 0.7366], ["O", 0.5124, 0.7384, 0.6056], ["O", 0.321, 0.9285, 0.5159], ["Ti", 0.0051, 0.3054, 0.7589], ["O", 0.486, 0.9503, 0.9642], ["Ti", 0.5153, 0.7987, 0.7824], ["O", 0.3844, 0.0215, 0.7903], ["O", 0.1028, 0.8284, 0.9575], ["O", 0.7973, 0.2161, 0.9021], ["O", 0.9753, 0.5161, 0.607], ["Ti", 0.4268, 0.0346, 0.7314], ["O", 0.7385, 0.0326, 0.6733], ["O", 0.9582, 0.9804, 0.7378], ["O", 0.3293, 0.0155, 0.6908], ["O", 0.5198, 0.1359, 0.633], ["O", 0.5205, 0.5771, 0.6908], ["Ti", 0.531, 0.4441, 0.5947], ["Sc", 0.8428, 0.6168, 0.5884], ["O", 0.4101, 0.1782, 0.5739], ["O", 0.3579, 0.1814, 0.7338], ["O", 0.784, 0.5528, 0.8172], ["O", 0.946, 0.3948, 0.7107], ["O", 0.8193, 0.3754, 0.6336], ["Ti", 0.317, 0.5764, 0.5802], ["Ti", 0.0537, 0.7416, 0.8537], ["Ti", 0.0252, 0.8695, 0.6125], ["O", 0.4217, 0.3836, 0.9695], ["O", 0.197, 0.2953, 0.5844], ["Sc", 0.6788, 0.1411, 0.8663], ["O", 0.139, 0.6352, 0.9875], ["O", 0.2172, 0.4622, 0.8553], ["O", 0.4034, 0.1618, 0.872], ["O", 0.52, 0.1906, 0.953], ["O", 0.3194, 0.7974, 0.9647], ["O", 0.3172, 0.4039, 0.6967], ["O", 0.1321, 0.6564, 0.809], ["O", 0.8869, 0.1875, 0.6497], ["O", 0.993, 0.2689, 0.589], ["O", 0.9559, 0.0437, 0.8959], ["O", 0.8942, 0.3843, 0.8746], ["Ti", 0.4589, 0.0596, 0.931], ["Ti", 0.5921, 0.6755, 0.5525], ["O", 0.276, 0.5622, 0.7661], ["O", 0.8225, 0.7028, 0.7421], ["Ti", 0.9938, 0.7577, 0.5344], ["O", 0.6834, 0.8083, 0.6877], ["O", 0.2568, 0.2064, 0.6565], ["O", 0.0856, 0.0446, 0.5139], ["O", 0.1338, 0.8186, 0.647], ["O", 0.1623, 0.5814, 0.684], ["Ti", 0.7929, 0.3619, 0.9229], ["Sc", 0.9212, 0.034, 0.6759], ["O", 0.0995, 0.679, 0.5038], ["Ti", 0.8597, 0.5284, 0.8657], ["O", 0.1819, 0.0944, 0.8627], ["O", 0.4068, 0.9449, 0.6013], ["O", 0.2819, 0.7289, 0.7161], ["O", 0.3056, 0.72, 0.5561], ["O", 0.9071, 0.8428, 0.5003], ["O", 0.8733, 0.3576, 0.9674], ["O", 0.5615, 0.8906, 0.8227], ["O", 0.1203, 0.3869, 0.6475], ["O", 0.5126, 0.3666, 0.7387], ["Ti", 0.1959, 0.1233, 0.7174], ["O", 0.6335, 0.5641, 0.5962], ["Ti", 0.4677, 0.2608, 0.8423], ["Ti", 0.2896, 0.426, 0.9026], ["Sc", 0.6111, 0.6803, 0.6519], ["O", 0.108, 0.7949, 0.744], ["O", 0.7428, 0.9789, 0.7556], ["Sc", 0.8702, 0.0883, 0.7758], ["O", 0.0461, 0.2285, 0.9212], ["O", 0.516, 0.8184, 0.5311], ["O", 0.7776, 0.6537, 0.6479], ["Ti", 0.9199, 0.9557, 0.8507], ["Ti", 0.1865, 0.1513, 0.915], ["O", 0.7259, 0.7299, 0.5563], ["O", 0.6162, 0.6139, 0.5006], ["O", 0.7112, 0.4986, 0.7275], ["O", 0.5634, 0.3952, 0.6463], ["Ti", 0.8404, 0.7475, 0.686], ["O", 0.087, 0.0974, 0.6816], ["Ti", 0.0561, 0.9196, 0.7732], ["O", 0.8961, 0.9159, 0.9751], ["O", 0.7008, 0.1804, 0.6078], ["O", 0.8026, 0.0526, 0.8368], ["O", 0.2763, 0.5506, 0.9369], ["Ti", 0.7338, 0.6074, 0.7669], ["O", 0.9782, 0.8462, 0.8901], ["O", 0.1771, 0.0266, 0.7616], ["Ti", 0.2152, 0.0371, 0.5355], ["O", 0.9952, 0.0167, 0.6163], ["O", 0.693, 0.2743, 0.6939], ["Ti", 0.2102, 0.7076, 0.9435], ["Ti", 0.4869, 0.0123, 0.8386], ["Ti", 0.5905, 0.4427, 0.7006], ["O", 0.5697, 0.3307, 0.5611], ["O", 0.9085, 0.8685, 0.6641], ["Ti", 0.2438, 0.725, 0.7724], ["Sc", 0.0952, 0.1598, 0.6195], ["Ti", 0.5196, 0.3355, 0.9289], ["O", 0.2115, 0.0635, 0.5924], ["O", 0.5598, 0.0786, 0.7097], ["Ti", 0.2606, 0.3507, 0.6433], ["O", 0.9375, 0.7528, 0.5913], ["O", 0.1835, 0.8682, 0.8156], ["Sc", 0.9433, 0.2095, 0.8714], ["Sc", 0.3574, 0.0792, 0.6281], ["O", 0.3759, 0.76, 0.7941], ["O", 0.0027, 0.0317, 0.8139], ["O", 0.5604, 0.1447, 0.818], ["O", 0.7944, 0.2772, 0.5423], ["Ti", 0.5679, 0.1841, 0.5754], ["O", 0.307, 0.0718, 0.9412], ["O", 0.9698, 0.8328, 0.8132], ["Ti", 0.005, 0.9393, 0.9384], ["O", 0.373, 0.3959, 0.6], ["O", 0.0187, 0.4185, 0.5278], ["O", 0.4282, 0.3906, 0.8841], ["Ti", 0.2553, 0.9948, 0.8256], ["O", 0.9456, 0.2381, 0.806], ["Ti", 0.8431, 0.2981, 0.6854], ["Ti", 0.841, 0.2655, 0.5958], ["Ti", 0.4164, 0.8221, 0.5737], ["O", 0.6494, 0.3942, 0.9469], ["Ti", 0.1226, 0.7264, 0.6908], ["Ti", 0.0683, 0.4122, 0.5787], ["Ti", 0.3248, 0.2888, 0.5534], ["Sc", 0.33, 0.5771, 0.6963], ["O", 0.2439, 0.2932, 0.9201], ["O", 0.1086, 0.0478, 0.956], ["O", 0.596, 0.285, 0.8762], ["O", 0.3705, 0.3241, 0.8017], ["O", 0.1356, 0.2461, 0.7431], ["O", 0.4575, 0.5474, 0.5522], ["Ti", 0.6481, 0.151, 0.6635], ["O", 0.9731, 0.6235, 0.8673], ["Ti", 0.1735, 0.5127, 0.8042]]}, "definitions": "The barrier for holes is the channel's valence edge less the insulator's, and that for electrons is the insulator's conduction edge less the channel's. By our own rule, the glass's valence edge passes over one filled level for every 20 anions, which in oxides usually puts it 0.2 to 0.7 eV under the highest, and with nitrogen can put it further. Its conduction edge passes over up to as many empty levels that are spread over fewer than ten atoms.", "run_times": ["r²SCAN and HSE06 on the channel's crystal in our DFT code (8 atoms): 52 s on 16 vCPUs (AMD EPYC).", "melt, quench and vibrations of the glass with PET-MAD, 6 runs (116 atoms): 2,890 to 3,212 s each on 4 vCPUs (AMD EPYC).", "r²SCAN relaxation of the glass in our DFT code, 6 runs (116 atoms): 188 to 432 s each on 16 vCPUs (AMD EPYC, Intel Xeon).", "levels of the glass in our DFT code, once with HSE06 and twice with dielectric-dependent PBE0, 6 runs (116 atoms): 326 to 582 s each on 16 vCPUs (AMD EPYC, Intel Xeon).", "melt and quench of the insulator on the channel with PET-MAD, 10 runs (245 atoms): 967 to 2,155 s each on 16 vCPUs (AMD EPYC).", "r²SCAN relaxation of the stack in our DFT code, 10 runs (245 atoms): 308 to 577 s each on 16 vCPUs (AMD EPYC, Intel Xeon)."]}